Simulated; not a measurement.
{"formula": "CaZrS3", "space_group": "Pnma", "property": "point defect", "of": {"defect": "N on S's site", "site": ["S", "4c", 0.4648, 0.25, 0.6253]}, "method": {"name": "r²SCAN supercell at one k-point, searched from several starting structures in PBEsol, corrected for its size, and set against HSE06's band edges", "program": "VASP 6.6.1, with our DFT code for the band edges and the permittivity, and pydefect 0.10.1 for the correction", "known_error": "Twenty-four acceptors' levels were 0.26 eV from measured ones on average, and mostly too deep; formation energies were 0.5 eV off for Schottky and Frenkel pairs, nearly all in halides, and a like calculation of neutral oxygen vacancies was 0.8 eV off."}, "notes": ["N₂ is taken as no richer than at 1000 K and 1 bar, and all else is at 0 K.", "The remaining notes are on the crystal's structure and ground state.", "The gap in r²SCAN is typically 20 to 30% too narrow, by our tests."], "caution": "Some of these results are doubtful; see the notes after them.", "values": {"host_band_gap_eV": 2.03, "stable_charges": [3, -1], "transition_levels": [{"charges": "+3/-1", "above_valence_band_eV": 0.43, "below_conduction_band_eV": 1.6}], "formation_energy_with_fermi_level_at_valence_band_top_eV": {"+3": 1.0, "+2": 1.61, "+1": 2.35, "-1": 2.73}, "formation_energy_with_fermi_level_in_mid_gap_eV": 1.71, "growth_for_these_energies": {"favours_the_defect": "most", "chemical_potentials_from_elements_at_0_K_eV": {"N": -1.03, "S": -0.97}, "in_equilibrium_with": ["the phases into which the crystal would decompose, in its place", "N₂ gas at 1000 K and 1 bar", "solid ZrS₂ from the Materials Project", "solid Zr₂N₂S from the Materials Project"]}}, "structure": {"cell": {"a": 7.056, "b": 9.623, "c": 6.556}, "sites": [["Ca", "4c", 0.0921, 0.25, 0.4671], ["Zr", "4a", 0, 0, 0], ["S", "4c", 0.4648, 0.25, 0.6253], ["S", "8d", 0.1904, 0.5635, 0.683]], "relaxed_in": "r²SCAN", "starting_structure": "a calculated one from the Materials Project"}, "ground_state": {"method": "r²SCAN", "program": "our DFT code", "energy_above_hull_meV_per_atom": 29, "magnetic_order": "none"}, "notes_on_the_results": {"notes": ["Charges from +3 to −1 were calculated, in a supercell of 60 atoms whose images lie 9.6 Å apart. There, at one mean-value k-point, away from Γ, VASP relaxed 19 defect structures with PBEsol, and then, with r²SCAN, the best at each charge that the defect held. A relaxation stops, often at its first step in the second functional, once it is predicted to gain under 4 meV more in the first or 8 meV in the second, and that gain is counted. One that runs out of steps may have up to 50 meV left. The size correction (after Kumagai and Oba) uses a static permittivity of 45 to 46 by axis. Of two sites it is on the one that is lowest at a charge of −1, by 0.32 eV in PBEsol. Its other charges were started only there, and on another site its levels may differ.", "Aligned by the mean electrostatic potential, HSE06's valence-band top lies 0.33 eV below r²SCAN's, and its conduction-band bottom 0.15 eV above r²SCAN's, whose gap is 1.55 eV with the supercell's settings. Unless it is said below, a deep level stays put while those edges move, so its depth changes by that edge's shift.", "The level (+3/−1) takes more than one electron at once (negative U), and there the charge +2 lies 0.18 eV higher, +1 lies 0.49 eV higher and 0 lies 0.32 eV higher with its hole self-trapped (and its self-interaction taken out).", "At a charge of −1, it has 2 Zr at 2.03 Å and 2 Ca at 2.70 Å, where S had 2 Zr at 2.55 Å and 2 Ca at 2.82 Å. At a charge of +3, it has 2 S at 1.80 Å, 1 Zr at 2.16 Å and 1 Ca at 2.40 Å, where S had 2 Zr at 2.55 Å and 2 Ca at 2.82 Å (of which 1 Ca is now 4.68 Å away and 1 Zr is now 4.52 Å away), and lies 2.2 Å off the site.", "At a charge of +1 it or the atoms near it can rearrange, but the best such structure that was found misses being stable by 0.49 eV where it comes nearest: it has 1 S at 1.76 Å, 1 Zr at 2.00 Å and 1 Ca at 2.35 Å, where S had 2 Zr at 2.55 Å and 2 Ca at 2.82 Å (of which 1 Ca is now 4.89 Å away and 1 Zr is now 3.74 Å away), and lies 2.0 Å off the site.", "These energies put the crystal 29 meV per atom above its competing phases of other formulas, which is within the functional's error, so it is taken as level with them, which narrows the chemical potentials' range or fixes them.", "These further numbers aren't settled. The distortion that traps the hole costs 0.53 eV, so that its light would peak at 1.39 eV.", "With the Fermi level at the valence-band top, the formation energy is 2.62 eV at a charge of 0. By these runs that charge is never stable.", "At a charge of +3 it has moved so far that it is really an interstitial beside a vacancy. Only the nearest neighbours are listed, so longer bonds may be left out."]}, "run_times": {"this_property": ["Our DFT code, r²SCAN single point (20 atoms, 24 k-points): 12 s on 4 vCPUs (AMD EPYC).", "Our DFT code, HSE06 single point with band energies (20 atoms, 24 k-points, bands at 5 k-points): 3.0 min on 16 vCPUs (AMD EPYC).", "Our DFT code, r²SCAN single point with band energies (20 atoms, 54 k-points, bands at 4 k-points): 20 s on 4 vCPUs (AMD EPYC).", "Our DFT code, r²SCAN DFPT Γ-point phonons, permittivity and Born charges with their ground state (20 atoms, 36 k-points, 210-point k-mesh for the density and further k-points of its own for the field's response): 2.6 min on 16 vCPUs (AMD EPYC).", "pydefect, finite-size charge corrections, 29 runs: 2 to 5 s each on 4 vCPUs (Intel Xeon), summing to 65 s.", "Its runs, timed or not, include those on the perfect crystal, and any on an element, but not those behind its hull of competing phases."]}}